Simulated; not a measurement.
{"formula": "Sr2Mg4AgAu3", "space_group": "P-4m2", "property": "Bader charges", "method": {"name": "r²SCAN, with Bader's analysis of the density", "program": "our DFT code", "known_error": "In our tests on over 100 crystals, our DFT code's and VASP's mean charges of an element differed by 0.01 e in the median, and by about 0.3 e at most, in perchlorates, where our DFT code's match a calculation with all the electrons."}, "notes": ["Sites are numbered by element in the order of the structure's list, and are given only where an element's atoms differ by 0.05 e or more.", "A Bader charge is not an oxidation state: in a salt it's usually smaller, and in an alloy it also counts how the atoms share the space.", "Our own script averages the atoms' charges, and gives any maximum of the density on a bond between two like atoms of a non-metal or metalloid to those atoms.", "Electrons between the atoms, as in an electride, count as an atom's unless the density has a maximum there.", "The values leave out spin–orbit coupling."], "values": {"mean_charges_e": {"Sr": 1.4, "Mg": 1.43, "Ag": -1.31, "Au": -2.41}, "charges_of_unlike_sites_e": {"Au1": -1.89, "Au2": -2.67}, "mean_basin_volumes_Å3": {"Sr": 21.1, "Mg": 7.9, "Ag": 32.5, "Au": 44.7}}, "structure": {"cell": {"a": 4.701, "c": 10.888}, "sites": [["Sr", "2g", 0, 0.5, 0.2598], ["Mg", "1a", 0, 0, 0], ["Mg", "1b", 0.5, 0.5, 0], ["Mg", "2g", 0, 0.5, 0.6215], ["Ag", "1c", 0.5, 0.5, 0.5], ["Au", "1d", 0, 0, 0.5], ["Au", "2g", 0, 0.5, 0.8666]], "relaxed_in": "r²SCAN", "starting_structure": "a calculated one from the Alexandria database"}, "ground_state": {"method": "r²SCAN", "program": "our DFT code", "energy_above_hull_meV_per_atom": 46, "magnetic_order": "none"}, "run_times": {"this_property": ["Our DFT code, r²SCAN single point with Bader charges (10 atoms, 384 k-points): 34 s on 4 vCPUs (AMD EPYC)."]}}